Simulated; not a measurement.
{"formula": "Hf3Pt2CuZn3", "space_group": "P-62m", "property": "relaxed structure and formation energy", "method": {"name": "r²SCAN", "program": "dft", "known_error": "On alloys and other crystals with few anions or none in our tests, it missed measured formation enthalpies by 0.05 eV per atom and volumes by 1.5% on average. Its competing phases and elements may have used any of our builds. Put on one zero, their energies agreed within 0.13 meV per atom in nine of ten, but about one magnetic run in fifty ended in another state."}, "notes": ["A learned potential took the relaxation's first steps, and DFT finished it. No distortion of lower symmetry was looked for, except any that an order of spins or orbitals brings, so the crystal may be unstable against one.", "The values with spin–orbit coupling rest on a further run, with no atom moved. All the others leave it out.", "The hull is built from a list of measured and predicted phases of these elements, in the same method. Most of those were relaxed by a learned potential and then loosely by DFT, which in a few left the potential's cell as it was.", "In our tests the cohesive energies of 22 transition metals missed by 0.4 eV per atom on average, and a compound carries its elements' errors in proportion.", "The states at the Fermi level are averaged over about 0.1 eV.", "The formation energy is relative to hcp Hf, fcc Pt, fcc Cu and hcp Zn.", "Our list of phases has no other structure of this formula, so none was compared."], "structure": {"cell": {"a": 7.136, "c": 3.391}, "sites": [["Hf", "3f", 0.4025, 0, 0], ["Pt", "2d", "1/3", "2/3", 0.5], ["Cu", "1a", 0, 0, 0], ["Zn", "3g", 0.7462, 0, 0.5]], "relaxed_in": "r²SCAN", "before_relaxation": {"source": "a calculated one from the Open Quantum Materials Database", "space_group": "P-62m", "cell": {"a": 7.152, "c": 3.433}, "sites": [["Hf", "3f", 0.4045, 0, 0], ["Pt", "2d", "1/3", "2/3", 0.5], ["Cu", "1a", 0, 0, 0], ["Zn", "3g", 0.7477, 0, 0.5]]}}, "values": {"formation_energy_eV_per_atom": -0.698, "energy_above_hull_meV_per_atom": 0, "cohesive_energy_eV_per_atom": 5.0, "band_gap_eV": 0.0, "states_at_fermi_level_per_eV_per_atom": 0.6, "unenhanced_sommerfeld_coefficient_mJ_per_K2_per_mol_of_atoms": 1.41, "density_g_per_cm3": 13.16, "volume_Å3_per_atom": 16.61, "magnetic_order": "none", "formation_energy_with_spin_orbit_eV_per_atom": -0.7, "band_gap_with_spin_orbit_eV": 0.0, "states_at_fermi_level_with_spin_orbit_per_eV_per_atom": 0.61, "dimensions_of_bonding": 3, "is_polar": false, "nearest_neighbours_Å": {"Cu–Zn": 2.48, "Pt–Zn": 2.71, "Hf–Pt": 2.76}, "neighbours": {"Hf": "4 Pt at 2.76 Å, 1 Cu at 2.87 Å, 6 Zn (2 at 2.98 and 4 at 3.03 Å) and 2 Hf at 3.39 Å", "Pt": "3 Zn at 2.71 Å and 6 Hf at 2.76 Å", "Cu": "6 Zn at 2.48 Å and 3 Hf at 2.87 Å", "Zn": "2 Cu at 2.48 Å, 2 Pt at 2.71 Å and 6 Hf (2 at 2.98 and 4 at 3.03 Å)"}, "shortest_distances_of_other_pairs_Å": {"Zn–Zn": 3.14, "Pt–Pt": 3.39, "Cu–Cu": 3.39}, "lowest_mixture_of_other_formulas": [{"formula": "HfPtZn", "space_group": "Cmcm", "share_of_atoms": 0.667, "formation_energy_eV_per_atom": -0.908, "structure_is_by_analogy": true}, {"formula": "HfCuZn", "space_group": "P-62m", "share_of_atoms": 0.333, "formation_energy_eV_per_atom": -0.256, "structure_is_from": "Alexandria"}], "energy_above_that_mixture_meV_per_atom": -8}, "notes_on_the_results": {"notes": ["The relaxed crystal is itself among the listed phases, one from OQMD.", "No lower state came from starting with parallel or opposed spins."]}, "run_times": {"relaxation_and_ground_state": ["The learned potential PET-MAD, first guess at the structure, which DFT may not use (9 atoms): 11 s on 4 vCPUs (Intel Xeon).", "r²SCAN single point, 11 runs: from 10 s (9 atoms, 275 k-points, light settings) to 54 s (18 atoms, 150 k-points, spin-polarised, light settings) on 4 vCPUs (AMD EPYC), summing to 3.7 min.", "r²SCAN single point, 3 runs (18 atoms, spin-polarised, light settings): from 30 s (216 k-points) to 38 s (198 k-points) on 16 vCPUs (AMD EPYC), summing to 1.7 min.", "r²SCAN relaxation (9 atoms, 297 k-points, 5 steps): 23 s on 4 vCPUs (AMD EPYC).", "r²SCAN relaxation (9 atoms, 735 k-points, 5 steps): 18 s on 16 vCPUs (AMD EPYC).", "r²SCAN single point with band energies (9 atoms, 432 k-points, bands at 140 k-points): 15 s on 16 vCPUs (AMD EPYC).", "r²SCAN single point with density of states (9 atoms, 144 k-points, 1,152-point k-mesh for the density of states): 29 s on 4 vCPUs (AMD EPYC).", "r²SCAN+SOC single point with density of states (9 atoms, 144 k-points, 1,152-point k-mesh for the density of states): 24 s on 16 vCPUs (AMD EPYC).", "Together these used 62 vCPU-minutes."]}}